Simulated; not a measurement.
{"formula": "GdFe4P12", "space_group": "Im-3", "property": "orbital make-up of the electronic states", "method": {"name": "r²SCAN, with Löwdin's projections of the states", "program": "our DFT code", "known_error": "In our tests on 61 crystals, our DFT code and VASP agreed within 0.05 eV on a centre and 1 point on a share nine times in ten, but another choice of orbitals often changes a share by 10 to 60% of itself, and typically moves a centre by 0.1 eV, or by 0.3 for an early metal's d and 0.7 for a metal's p."}, "notes": ["Our DFT code projects the states on free atoms' orbitals, made orthogonal by Löwdin's method, and our own script averages over energy, so counts and shares are approximate.", "A shell's centre is the mean energy of the middle 80% of its filled states, over all its element's atoms, and its marks are the means around their 10% and 90% points. Its count includes its share of the bonds, so a formally empty shell has one too.", "r²SCAN puts Gd's filled 4f states about 3 eV too high, and its empty ones too low.", "Energies are from the Fermi level, and states are counted down to −12 eV, or −17 for Gd 5d and P 3p. A shell may have gaps between its marks, so its centre is a mean and needn't be a level. Weight in a distant band can pull a mark far out, and the centre too.", "Densities of states are of both spins, and are converged to about 5%, except beside narrow peaks and in dips. Those at the Fermi level are averaged over about 0.1 eV, so beside a steep edge they take in its tail.", "The rest of the states lies in shells that aren't named, such as most elements' outer s, or in no orbital, as between the atoms. Most metals' empty p shells aren't projected on, so their neighbours' counts and shares take in part of that weight.", "The d shell of Gd is wide enough to take in part of the neighbours' states, so its weight in the filled states and at the Fermi level can be too high.", "These states are calculated without spin–orbit coupling, which would split Gd 4f.", "The remaining notes are on the crystal's structure and ground state.", "r²SCAN puts the magnetic metals Cr, Fe and Co too low in energy beside many of their compounds, so one that has been made can seem unstable, most of all where that element is among its competing phases.", "r²SCAN can choose the wrong magnetic order in a metal."], "values": {"filled_shells": {"Gd 5d": {"electrons_per_atom": 2.3, "centre_eV": -4.4, "lower_mark_eV": null, "upper_mark_eV": -0.8}, "Gd 4f": {"electrons_per_atom": 7.1, "centre_eV": -5.05, "lower_mark_eV": -5.2, "upper_mark_eV": -4.8}, "Fe 3d": {"electrons_per_atom": 7.1, "centre_eV": -1.45, "lower_mark_eV": -4.2, "upper_mark_eV": -0.4}, "P 3p": {"electrons_per_atom": 3.4, "centre_eV": -3.96, "lower_mark_eV": -9.2, "upper_mark_eV": -1.0}}, "states_at_the_fermi_level_per_eV_per_atom": 0.29, "mean_states_per_eV_per_atom_in_ranges_from_the_fermi_level": {"−1.5 to 0 eV": 1.0, "−0.3 to 0 eV": 0.59, "0 to 0.3 eV": 0.16, "0 to 1.5 eV": 0.076}, "shares_at_the_fermi_level_percent": {"Fe 3d": 55, "P 3p": 35, "Gd 5d": 1, "Gd 4f": 1, "the rest": 8}, "states_at_the_fermi_level_per_eV_per_atom_of_its_element": {"Gd 5d": 0.05, "Gd 4f": 0.041, "Fe 3d": 0.68, "P 3p": 0.14}}, "structure": {"cell": {"a": 7.765}, "sites": [["Gd", "2a", 0, 0, 0], ["Fe", "8c", 0.25, 0.25, 0.25], ["P", "24g", 0, 0.1501, 0.3522]], "relaxed_in": "r²SCAN", "starting_structure": "a measured one from the Crystallography Open Database"}, "ground_state": {"method": "r²SCAN", "program": "our DFT code", "energy_above_hull_meV_per_atom": 16, "magnetic_order": "ferromagnetic"}, "notes_on_the_results": {"notes": ["Part of Gd 5d lies far down, among the s bands, which pull its lower mark down to −11.2 eV, so that isn't given as a value.", "Within 1.5 eV of the Fermi level the density of states, per eV and atom and averaged over about 0.1 eV, is highest (1.50) at −0.50 eV. It stays above half of that from −1.23 to −0.23 eV. Within 1.5 eV of the Fermi level it is lowest (0.002) at +1.10 eV."]}, "run_times": {"this_property": ["Our DFT code, r²SCAN single point with density of states (17 atoms, 7×7×7 k-mesh, 12×12×12 k-mesh for the density of states, spin-polarised): 57 s on 16 vCPUs (AMD EPYC)."]}}